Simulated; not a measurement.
{"formula": "Ag4AuZn5", "space_group": "P4/mmm", "property": "electric field gradients and quadrupole couplings", "method": {"name": "r²SCAN", "program": "dft", "known_error": "These runs use's own PAW data, which differ from the ground state's."}, "notes": ["The gradients are for atoms at rest. Vzz is the tensor's principal value of largest size. A coupling is the size of eQVzz/h, for the isotope's tabulated quadrupole moment Q (Stone, IAEA, INDC(NDS)-0833, 2021). A site's number counts its element's sites in the structure's order.", "Spin–orbit coupling is left out, which can move the gradients at and beside Au. In our tests it moved some heavy elements' by next to nothing, and Bi's in Bi₂Se₃ by over half."], "caution": "Some of these results are doubtful; see the notes after them.", "values": {"sites": {"Ag1": {"Vzz_1e21_V_per_m2": -0.63, "asymmetry": 0.0}, "Ag2": {"Vzz_1e21_V_per_m2": -0.62, "asymmetry": 0.0}, "Au": {"Vzz_1e21_V_per_m2": -2.34, "asymmetry": 0.0, "Vzz_axis": "along c", "isotope": "197Au", "quadrupole_coupling_size_MHz": 30.9, "highest_NQR_line_MHz": 15.5}, "Zn1": {"Vzz_1e21_V_per_m2": null}, "Zn2": {"Vzz_1e21_V_per_m2": -0.1, "asymmetry": 0.0, "isotope": "67Zn", "quadrupole_coupling_size_MHz": 0.303, "highest_NQR_line_MHz": 0.091}, "Zn3": {"Vzz_1e21_V_per_m2": null}}}, "structure": {"cell": {"a": 3.172, "c": 15.42}, "sites": [["Ag", "2g", 0, 0, 0.2008], ["Ag", "2g", 0, 0, 0.4001], ["Au", "1a", 0, 0, 0], ["Zn", "1d", 0.5, 0.5, 0.5], ["Zn", "2h", 0.5, 0.5, 0.0987], ["Zn", "2h", 0.5, 0.5, 0.3006]], "relaxed_in": "r²SCAN", "starting_structure": "a calculated one from the Alexandria database"}, "ground_state": {"method": "r²SCAN", "program": "dft", "energy_above_hull_meV_per_atom": 24, "magnetic_order": "none"}, "notes_on_the_results": {"notes": ["In 10²¹ V/m², Vzz comes out as −0.08 (asymmetry 0.00) at Zn1 and −0.09 (asymmetry 0.00) at Zn3. That isn't given as a value, since it changes much with the k-points.", "At Au, a coarser mesh of k-points changes the gradient by 18%.", "By Löwdin's projections in the DFT code, Au's d orbitals hold 9.79 electrons, and dxy + dx²−y² − (dxz + dyz)/2 − dz² is 0.00, with z along the axis of Vzz. These counts move charge from anions to cations, so they compare only between sites with like neighbours, and to about 0.03 electron. A positive imbalance makes Vzz more positive, but uneven p orbitals, which aren't counted, often outweigh it.", "The gradient at Au is less sure than the known error says. Those of linear gold(I) were 11 to 38% too small, and those of square-planar gold(III) up to 1.9 mm/s off, most of all where the measured one is near zero.", "At Ag1, Ag2 and Zn2, a coarser mesh of k-points may change the gradient by up to a quarter, or by 0.04 × 10²¹ V/m² where it is small."]}, "run_times": {"this_property": ["r²SCAN single point with electric field gradients (10 atoms, 2,592 k-points): 65 s on 4 vCPUs (Intel Xeon).", "r²SCAN single point with electric field gradients on a coarser k-mesh as a check (10 atoms, 1,176 k-points): 44 s on 4 vCPUs (Intel Xeon).", "r²SCAN single point (10 atoms, 576 k-points): 27 s on 4 vCPUs (AMD EPYC).", "Together these used 9.1 vCPU-minutes."]}}